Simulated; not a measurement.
{"step": "SiBrI3* → SiI3* + Br*", "face": "TaSi₂(10-12)", "about": "Part of a network of reactions for the thermal atomic layer deposition of TaSi2 on itself. The slab was cut from the crystal at rev-vdW-DF2's lattice (a = 4.800, c = 6.586 Å), and is 7.6 Å thick, with its lowest 52% of atoms held and Si outermost. In rev-vdW-DF2 it had the lowest surface energy of 24 endings of 6 low-index faces that aren't polar, each in its smallest cell, at chemical potentials midway between those of the film's equilibria with its two neighbouring solids. In rev-vdW-DF2's tests of this slab with Cl, CO and an adatom, a finer k-mesh than the energies' moved an energy of adsorption by up to 0.009 eV (0.6%), a wider cell (where the site was the same) by 0.01 eV (0.7%), and more held layers by 0.06 eV (3.8%), where the percentages are of those energies' mean size.", "method": "Plane-wave PAW DFT in our DFT code. rev-vdW-DF2 made the structures and vibrations, from starts that learned potentials proposed, and r²SCAN+rVV10, optB88-vdW and RPBE are single points on those structures. optB88-vdW is close kin to rev-vdW-DF2, so their agreement shows little, and RPBE has no dispersion, so it binds large fragments too weakly. A star marks what is adsorbed. Each fragment is alone in its cell on a clean face, where a film that grows is crowded and rough. Energies are electronic, with no zero-point energy unless they say so. The slab is Ta27Si60, with its lowest 45 atoms held, in a cell of 1.53 nm² by 27.5 Å, with a dipole correction. Its k-mesh is 2×2 shifted for structures and 3×3 shifted for energies, which are extrapolated from a Gaussian smearing of 0.2 eV. Each energy had a search for lower electronic states. rev-vdW-DF2's also tested for a magnet, and the other methods have spin only where it found one. Wavenumbers are with the slab held still, so by the reduced mass the stretch of a bond to one of its atoms is too low, by up to about half where that atom is much the lighter. Reactants and products are each at their lowest found, and apart, from runs that aren't among those timed here. For a metal complex that any cycle doses, a whole silane, H2, O2, O3 and N2O, that is only among the forms in which it lands from the gas. Free molecules and solids were relaxed in rev-vdW-DF2 too, in cells and meshes of their own, and each method has one cutoff for them and the slab. Atoms count as bonded within 1.22 times the sum of their covalent radii plus 0.1 Å, and hollows of different stacking aren't told apart.", "search": "The learned potential PET-MAD began 36 scans and 80 guesses with the bonds half made, and refined the lowest, which it also tried at 24 other places. Another learned potential climbed from 32 copies of the lowest tops. DFT tried 2 of the lowest paths, and a lower one may exist. Moves between sites and conformers are taken to be faster than the step. One calculator jumped between all these structures, which is the likely cause of any warning on its trajectory's energy.", "known_errors": ["Against 15 barriers of small molecules on Ru, Rh, Ir and NiAl, derived from measurements (three are those of functionals that match molecular beams, one of them RPBE), the mean absolute error was 0.41 eV (46% of the mean size) in rev-vdW-DF2, 0.50 (55%) in r²SCAN+rVV10, 0.35 (39%) in optB88-vdW and 0.16 (18%) in RPBE. On average rev-vdW-DF2 put the 7 from the gas 0.56 eV (77%) too low, the 5 splittings on the surface 0.29 eV (31%) too low and the 3 recombinations 0.28 eV (22%) too high. In rev-vdW-DF2, 29 differences between them of over 0.2 eV (0.87 on average) were 58% off, and 86% had the right sign. So rev-vdW-DF2 missed our pass mark (0.2 eV and 25%, with differences under 50% off and 85% right in sign). RPBE met it. Trends between faces are barely tested. No measured case had a halogen, a precursor or a large ligand, or was on Mo or a silicide.", "A random 162 steps were searched again on PET-MAD alone, about three times as hard and from another seed. In rev-vdW-DF2 its top was over 0.1 eV lower (about 14% of a typical barrier) in 24, and that much higher in 11. Only 10 of the lower ones were converged saddles that lead to the products, and those were at most 0.5 eV lower.", "As a test of the program alone, VASP made r²SCAN+rVV10 single points on the same structures for 1099 steps of smaller fragments without spin. Its barriers differed from our DFT code's by a mean 0.004 eV (0.6% of their mean size), and by at most 0.03."], "outcome": "The top is a saddle that was converged on DFT's forces, with a negative curvature along its mode. DFT relaxations from its two sides gave the structures before and after it. Those could stop at 0.05 eV/Å, so either may be a shelf and no true minimum.", "top_above_the_reactants_eV": {"rev-vdW-DF2": 0.1, "r²SCAN+rVV10": 0.18, "optB88-vdW": 0.1, "RPBE": 0.07, "range": "0.11 eV, 98% of their mean size (0.08 eV without RPBE)"}, "top_above_the_free_molecule_eV": {"rev-vdW-DF2": -0.67, "r²SCAN+rVV10": -0.54, "optB88-vdW": -0.72, "RPBE": 0.49, "range": "1.21 eV, 200% of their mean size (0.18 eV without RPBE)", "signs": "differ, but only by RPBE's"}, "reaction_energy_eV": {"rev-vdW-DF2": -1.52, "r²SCAN+rVV10": -1.56, "optB88-vdW": -1.43, "RPBE": -1.19, "range": "0.37 eV, 26% of their mean size (0.13 eV without RPBE)", "signs": "agree"}, "rates": {"about": "By transition-state theory, at kT/h over the highest in free energy of the top and the two sides, with no tunnelling, diffusion or count of equivalent paths. Where two fragments meet, a constant is per site, and is to be multiplied by both coverages. The adsorbate's atoms vibrate harmonically on a rigid slab, with imaginary modes and those under 50 cm⁻¹ raised to that, which understates the entropy of what is loosely bound.", "°C": [200, 300, 400], "forward": {"rev-vdW-DF2_zero_point_change_to_the_top_eV": -0.01, "rev-vdW-DF2_prefactor_over_the_top_at_300_°C_per_s": "2.8e+12", "log10_rate_constant_per_s": {"rev-vdW-DF2": [11.6, 11.7, 11.8], "r²SCAN+rVV10": [10.6, 11.0, 11.2], "optB88-vdW": [11.5, 11.7, 11.8], "RPBE": [11.8, 11.9, 12.0], "range": [1.2, 0.9, 0.8], "range_without_RPBE": [1.0, 0.7, 0.6]}}, "backward": {"rev-vdW-DF2_zero_point_change_to_the_top_eV": 0.0, "rev-vdW-DF2_prefactor_over_the_top_at_300_°C_per_s": "3.5e+12", "log10_rate_constant_per_s": {"rev-vdW-DF2": [-4.6, -1.6, 0.5], "r²SCAN+rVV10": [-6.0, -2.8, -0.5], "optB88-vdW": [-3.7, -0.9, 1.1], "RPBE": [-0.9, 1.5, 3.1], "range": [5.1, 4.3, 3.6], "range_without_RPBE": [2.3, 1.9, 1.6]}}, "from_the_gas": {"about": "Of an ideal gas that is trapped at every collision, and then either leaves or takes this step, on 15 sites a nm².", "collisions_per_site_and_s_at_10_Pa": [3700.0, 3300.0, 3100.0], "log10_chance_per_collision": {"rev-vdW-DF2": [0.0, -0.1, -0.3], "r²SCAN+rVV10": [-0.2, -0.7, -1.1], "optB88-vdW": [0.0, 0.0, -0.2], "RPBE": [-10.7, -9.6, -8.8], "range": [10.7, 9.6, 8.6], "range_without_RPBE": [0.2, 0.7, 0.9]}}}, "in_rev-vdW-DF2": {"apart": {"SiBrI3*": "I to 1 Si and 1 Ta", "Br*": "Br to 1 Si and 1 Ta", "SiI3*": "Si to 1 Ta; I to 1 Si and 1 Ta"}, "along_the_path": {"before": {"eV_against_the_top_on_the_structures_mesh": -0.01, "parting_Br1–Si2_Å": 2.27, "bonded": "I to 1 Si and 1 Ta"}, "top": {"eV_against_the_top_on_the_structures_mesh": 0.0, "parting_Br1–Si2_Å": 2.33, "bonded": "I to 1 Si and 1 Ta"}, "after": {"eV_against_the_top_on_the_structures_mesh": -1.75, "parting_Br1–Si2_Å": 4.06, "bonded": "Br to 1 Si; Si to 4 Si and 2 Ta; I to 1 Si; I to 1 Si and 1 Ta"}}, "at_the_top": {"bonds_to_the_slab_Å": {"I5–Si(s)": [2.81], "I5–Ta(s)": [2.93]}, "own_bonds_Å": {"Br1–Si2": 2.33, "Si2–I3": 2.49, "Si2–I4": 2.51, "Si2–I5": 2.8}, "bader_charge_e": -0.35, "bader_charges_e": {"Br1": -0.56, "Si2": 1.19, "I3": -0.37, "I4": -0.36, "I5": -0.25}, "work_function_eV": {"clean": 4.94, "with_it": 4.88}, "d_band_centre_of_the_bonded_atoms_when_clean_eV": 0.62, "largest_move_of_a_slab_atom_Å": 0.18, "wavenumbers_cm-1": "15i 16 19 27 29 36 51 65 74 82 102 113 287 333 361", "structure_Å": "Br1 0.00 0.00 2.72; Si2 -0.89 1.94 3.65; I3 -0.94 1.58 6.11; I4 0.69 3.75 2.91; I5 -3.20 2.10 2.07; Ta(s) -2.36 2.46 -0.71; Si(s) -4.77 1.23 -0.09"}}, "notes": ["SiBrI3* is taken as it lands from the gas, with no full bond from its Si to the slab. A form with one may be much lower, and may be the one in which it lands on another face.", "Past the top further bonds part, to give SiI* + Br* + 2 I*, so the path doesn't end at the equation's products, and any backward rate follows only from detailed balance.", "In RPBE the reactant lies above the free molecule at this structure, so that method's rates here mean little."], "run_times": ["a search for a fragment's poses with the learned potential PET-MAD (92 atoms): 597 s on 16 vCPUs (AMD EPYC).", "a search for a step's saddles with the learned potential PET-MAD (92 atoms): 5,704 s on 16 vCPUs (Intel Xeon).", "rev-vdW-DF2 search for a saddle and its ends in our DFT code, with the learned potential PET-MAD choosing the steps (92 atoms): 1,824 s on 16 vCPUs (AMD EPYC).", "rev-vdW-DF2 relaxation of a slab in our DFT code (87 atoms): 36 s on 16 vCPUs (AMD EPYC).", "rev-vdW-DF2 single point on a slab in our DFT code, with a search for lower electronic states, 3 runs (87 to 92 atoms): 43 to 590 s each on 16 vCPUs (AMD EPYC).", "r²SCAN+rVV10 single point on a slab in our DFT code, with a search for lower electronic states, 2 runs (87 to 92 atoms): 309 to 371 s each on 16 vCPUs (AMD EPYC).", "optB88-vdW single point on a slab in our DFT code, with a search for lower electronic states, 2 runs (87 to 92 atoms): 67 to 106 s each on 16 vCPUs (AMD EPYC).", "RPBE single point on a slab in our DFT code, with a search for lower electronic states, 2 runs (87 to 92 atoms): 67 to 143 s each on 16 vCPUs (AMD EPYC, Intel Xeon).", "searches for saddles and their ends with a learned potential, and not DFT (92 atoms): 19 s on one shared H100.", "rev-vdW-DF2 force constants of an adsorbate by finite differences in our DFT code (92 atoms): 624 s on 16 vCPUs (AMD EPYC)."]}